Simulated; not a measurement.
{"formula": "C16H10ClCuN5O", "space_group": "P-1", "property": "Bader charges", "method": {"name": "r²SCAN+rVV10, with Bader's analysis of the density", "program": "our DFT code", "known_error": "In our tests on over 100 crystals, our DFT code's and VASP's mean charges of an element differed by 0.01 e in the median, and by about 0.3 e at most, in perchlorates, where our DFT code's match a calculation with all the electrons."}, "notes": ["Sites are numbered by element in the order of the structure's list, and are given only where an element's atoms differ by 0.05 e or more.", "A Bader charge is not an oxidation state: in a salt it's usually smaller, and in an alloy it also counts how the atoms share the space.", "Our own script averages the atoms' charges, and gives any maximum of the density on a bond between two like atoms of a non-metal or metalloid to those atoms.", "The remaining notes are on the crystal's structure and ground state.", "r²SCAN makes azides too stable beside N₂. So an azide can seem stable though the real one would release energy by giving off N₂.", "Without a U, the gap in r²SCAN+rVV10 of a compound with moments on an open d shell can be several times too narrow.", "r²SCAN+rVV10 can choose the wrong magnetic order, or give one to a crystal that really has none."], "structure": {"cell": {"a": 7.682, "b": 9.269, "c": 11.693, "alpha": 97.72, "beta": 109.5, "gamma": 111.88}, "sites": [["Cu", "2i", 0.1916, 0.032, 0.2138], ["C", "2i", 0.1964, 0.202, 0.4506], ["C", "2i", 0.1948, 0.7505, 0.907], ["C", "2i", 0.2019, 0.3336, 0.5293], ["C", "2i", 0.2097, 0.8872, 0.9877], ["C", "2i", 0.2374, 0.4754, 0.4966], ["C", "2i", 0.2386, 0.7598, 0.8027], ["C", "2i", 0.2674, 0.3507, 0.3137], ["C", "2i", 0.27, 0.4876, 0.3858], ["C", "2i", 0.2737, 0.0375, 0.9568], ["C", "2i", 0.2948, 0.3515, 0.1998], ["C", "2i", 0.2977, 0.6248, 0.3412], ["C", "2i", 0.3046, 0.1861, 0.032], ["C", "2i", 0.2981, 0.9074, 0.7731], ["C", "2i", 0.3156, 0.0435, 0.8481], ["C", "2i", 0.3195, 0.4877, 0.1581], ["C", "2i", 0.3191, 0.6226, 0.2288], ["O", "2i", 0.1653, 0.8687, 0.0839], ["N", "2i", 0.0542, 0.2631, 0.7725], ["N", "2i", 0.0771, 0.8694, 0.2932], ["N", "2i", 0.1845, 0.3931, 0.8311], ["N", "2i", 0.228, 0.2106, 0.3469], ["N", "2i", 0.2764, 0.2039, 0.1358], ["H", "2i", 0.1475, 0.636, 0.929], ["H", "2i", 0.1632, 0.0862, 0.4706], ["H", "2i", 0.1779, 0.3212, 0.6141], ["H", "2i", 0.2275, 0.6523, 0.7449], ["H", "2i", 0.2399, 0.579, 0.5539], ["H", "2i", 0.2954, 0.7294, 0.3935], ["H", "2i", 0.3303, 0.4891, 0.0682], ["H", "2i", 0.3283, 0.7251, 0.1918], ["H", "2i", 0.3553, 0.2915, -0.002], ["H", "2i", 0.3623, 0.1577, 0.8255], ["Cl", "2i", 0.3536, 0.9181, 0.6405]], "relaxed_in": "r²SCAN+rVV10", "starting_structure": "a measured one from the Crystallography Open Database"}, "values": {"mean_charges_e": {"Cu": 1.11, "C": 0.18, "O": -1.19, "N": -0.67, "H": 0.09, "Cl": -0.28}, "charges_of_unlike_sites_e": {"C1": 0.57, "C2": -0.02, "C3": 0.0, "C4": 0.76, "C5": -0.04, "C6": -0.01, "C7": 0.49, "C8": 0.01, "C9": -0.01, "C10": 0.41, "C11": -0.02, "C12": 0.65, "C13": 0.04, "C14": 0.01, "C15": -0.01, "C16": -0.02, "N1": -0.23, "N2": -0.34, "N3": -0.13, "N4": -1.33, "N5": -1.33}, "mean_basin_volumes_Å3": {"Cu": 11.4, "C": 9.8, "O": 14.5, "N": 14.0, "H": 6.2, "Cl": 30.1}}, "ground_state": {"method": "r²SCAN+rVV10", "program": "our DFT code", "energy_above_hull_meV_per_atom": 311, "magnetic_order": "antiferromagnetic"}, "notes_on_the_results": {"notes": ["The remaining notes are on the crystal's structure and ground state.", "Its volume ends 6% smaller than in the measured structure from which it began. The calculation leaves out thermal and zero-point expansion."]}, "run_times": {"this_property": ["Our DFT code, r²SCAN+rVV10 single point with Bader charges (68 atoms, 60 k-points, spin-polarised): 6.2 min on 16 vCPUs (Intel Xeon)."]}}